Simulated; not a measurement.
{"formula": "BaMgAu2Sn", "space_group": "I-4m2", "property": "optical response and colour of a metal", "method": {"name": "r²SCAN", "program": "dft", "known_error": "In our tests on 21 metals, its reflectance near 633 nm missed the measured one by 4 percentage points in the median, but by 19 to 28 in copper, TiN and AuAl₂, and in an earlier test by 38 in VN."}, "notes": ["The spectrum is that of independent particles, without local fields or spin–orbit coupling. The free electrons' damping isn't calculated, but taken as 0.1 eV. The transitions between bands are smeared by 0.1 eV, and their lifetimes, which would smooth peaks and dips, are left out.", "A reflectance is a flat surface's at normal incidence, and the colour is that of its mirror reflection in daylight. They and ε are means over polarisations. The film is free-standing and has that mean ε, and the sunlight is AM1.5G. The sphere is far smaller than the wavelength, and a value for a range is a mean over photon energy. The dip is the lowest clear local minimum from 390 to 750 nm, and its place is only rough.", "r²SCAN puts the filled d bands of Au too high, so any transitions from them begin too low, in a true metal by some tenths of an eV.", "The lowest plasmon is taken as the first energy at which ε₁ rises through zero with an ε₂ under 2, or under 5 if that zero is sharp. The strongest peak of energy loss can lie far higher. Over 8 eV ε₁ often grazes zero, so the plasmon can be many eV wide, and another zero could have counted. Its energy hasn't been tested against measurement."], "structure": {"cell": {"a": 4.636, "c": 11.899}, "sites": [["Ba", "2a", 0, 0, 0], ["Mg", "2c", 0, 0.5, 0.25], ["Au", "4e", 0, 0, 0.3807], ["Sn", "2d", 0, 0.5, 0.75]], "relaxed_in": "r²SCAN", "starting_structure": "a calculated one from the Alexandria database"}, "values": {"unscreened_plasma_energy_of_free_electrons_eV": 4.1, "least_unscreened_plasma_energy_over_polarisations_eV": 3.81, "polarisation_of_plasmon_and_onset": "none, as they are those of the mean ε", "lowest_plasmon_eV": 9.57, "interband_onset_eV": null, "reflectance_percent": {"450 nm": 51, "550 nm": 63, "633 nm": 62, "650 nm": 63}, "permittivity_at_633_nm": {"ε1": -7.3, "ε2": 19}, "dip_in_reflectance": {"wavelength_nm": 470, "reflectance_percent": 50}, "interband_ε2": {"0.5 eV": 38, "0.75 eV": 30, "1 eV": 25, "1.25 eV": 25, "1.5 eV": 29, "2 eV": 18, "3 eV": 11, "5 eV": 5.2}, "plasmonic_quality_−ε1/ε2_at_633_nm": 0.38, "colour_CIELAB": {"L*": 82, "a*": -2, "b*": 9, "C*": 9}, "sunlight_absorbed_by_an_opaque_piece_percent": 41, "daylight_through_a_10_nm_film_percent": 27, "width_of_hyperbolic_range_eV": 0.0, "absorption_of_a_small_sphere_in_water_um2_per_um3": {"400 to 700 nm": 20, "700 to 1350 nm": 5.3}, "mean_interband_ε2_from_800_to_2500_nm": 29}, "ground_state": {"method": "r²SCAN", "program": "dft", "energy_above_hull_meV_per_atom": 57, "magnetic_order": "none"}, "notes_on_the_results": {"notes": ["The free electrons' plasma energy is 4.10 eV (4.2 across c and 3.8 along c). The mean ε₁ first rises through zero at 1.02 eV, but with an ε₂ of 26 that is too damped to count as a plasmon. The lowest zero that is sharp, or has little loss, is the plasmon at 9.57 eV. By axis, the lowest plasmons are: none under 8 eV (a zero at 1.08 eV is too damped) across c and 7.48 eV (a zero at 0.83 eV is too damped) along c.", "Up to 8 eV, the mean ε₂ of the transitions between bands has local peaks of 38 at 0.5 eV and 31 at 1.4 eV. It is already over 1 at 0.3 eV, the lowest energy that is looked at, so no onset is given. A clear window, in which it stays under 1 just above the plasmon, is looked for only where the plasmon lies under 5 eV.", "At 633 nm, by axis, ε is −4.3 + 20i across c and −13 + 18i along c. Depending on the polarisation, it reflects 58% across c and 69% along c, a contrast of 11 points.", "The absorption of a small sphere of it in water has no strong, clear peak between 0.5 and 5 eV, but rises to 88 μm² per μm³ by 5 eV. The sphere's plasmon needs ε₁ near −3.5 and a small ε₂.", "From 7.48 eV to 7.97 eV, ε₁ is negative for one polarisation and positive for another, and that is the widest of several such stretches. But to count as hyperbolic it has to be larger in size than ε₂ in both, and no such range is 0.05 eV wide. Within that stretch it comes nearest at 7.80 eV, where ε is −0.69 + 2.5i across c and 0.21 + 2.1i along c."]}, "run_times": {"this_property": ["r²SCAN single point with independent-particle optics (5 atoms, 512 k-points, 78 bands, k·p interpolation between the k-points): 78 s on 4 vCPUs (AMD EPYC)."]}}